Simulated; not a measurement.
{"step": "OH* → H* + O*", "covered_by": "O*, 15 in the cell, or 13.0 a nm²", "face": "NiSi(111)", "about": "Part of a network of reactions for the thermal atomic layer deposition of NiSi on itself. The slab was cut from the crystal at rev-vdW-DF2's lattice (a = 5.156, b = 3.364, c = 5.600 Å), and is 8.2 Å thick, with its lowest 57% of atoms held and Ni and Si outermost. In rev-vdW-DF2 it had the lowest surface energy, by only 1 to 3%, of 39 endings of 9 low-index faces that aren't polar, each in its smallest cell, at chemical potentials midway between those of the film's equilibria with its two neighbouring solids. In rev-vdW-DF2's tests of this slab with Cl, CO and an adatom, a finer k-mesh than the energies' moved an energy of adsorption by up to 0.01 eV (0.8%), a wider cell (where the site was the same) by 0.009 eV (0.7%), and more held layers by 0.03 eV (2.3%), where the percentages are of those energies' mean size.", "method": "Plane-wave PAW DFT in our DFT code. rev-vdW-DF2 made the structures and vibrations, from starts that learned potentials proposed, and r²SCAN+rVV10, optB88-vdW and RPBE are single points on those structures. optB88-vdW is close kin to rev-vdW-DF2, so their agreement shows little. RPBE has no dispersion, so it binds large fragments too weakly, to the slab and to each other. A star marks what is adsorbed. Energies are electronic, with no zero-point energy unless they say so. PET-MAD ran with D3 dispersion. The slab is Ni42Si48, with its lowest 51 atoms held, in a cell of 1.16 nm² by 22.5 Å, with a dipole correction. Its k-mesh is 2×2 shifted for structures and 3×3 shifted for energies, which are extrapolated from a Gaussian smearing of 0.2 eV. Each energy had a search for lower electronic states. rev-vdW-DF2's also tested for a magnet, and the other methods have spin only where it found one. In a bond or a structure the slab's atoms are marked (s) and the layer's (l), and z is from the slab's highest atom under the layer alone. Atoms count as bonded within 1.22 times the sum of their covalent radii plus 0.1 Å, and hollows of different stacking aren't told apart. Wavenumbers are with the slab held still, so by the reduced mass the stretch of a bond to one of its atoms is too low, by up to about half where that atom is much the lighter. The layer is held still too, so the stretch of a heavy atom's bond to one of its light atoms can be several times too low. The layer's copies are spectators, and whatever the equation names is added to them. Every structure has that same count, which stay whole on the slab but are arranged anew, and its energy is taken against the layer alone, as its own search arranged it, which needn't be the lowest way. What is added can squeeze the spectators into the rest of a small cell, which can cost more than on a wide face at this coverage. Only a metal atom that is added, bare or in a complex, may bond to spectators, and not if one of its ligands is their like. Any other bond to one counts as another species, and so as another step. Whether such a layer would form, or last at a process's temperature, isn't tested here. Each reactant and product is at its lowest found, in a cell of its own with the whole layer.", "the_layer_alone_in_rev-vdW-DF2": {"copies_by_their_bonds": {"O to 2 Si": 9, "O to 1 Ni and 2 Si": 3, "O to 2 Ni and 1 Si": 2, "O to 3 Si": 1}, "copies_under_a_slab_atom": 1, "it_rebuilds_the_face": "It moves atoms of the slab by up to about 1.6 Å."}, "search": "The learned potential PET-MAD began 18 scans and 40 guesses with the bonds half made, tried tops in 64 further arrangements of the spectators, and refined the lowest. DFT tried 2 of its lowest paths, and a lower one may exist. Moves between sites, of the spectators too, are taken to be faster than the step.", "known_errors": ["Against 15 barriers of small molecules on Ru, Rh, Ir and NiAl, derived from measurements (three are those of functionals that match molecular beams, one of them RPBE), the mean absolute error was 0.41 eV (46% of the mean size) in rev-vdW-DF2, 0.50 (55%) in r²SCAN+rVV10, 0.35 (39%) in optB88-vdW and 0.16 (18%) in RPBE. On average rev-vdW-DF2 put the 7 from the gas 0.56 eV (77%) too low, the 5 splittings on the surface 0.29 eV (31%) too low and the 3 recombinations 0.28 eV (22%) too high. In rev-vdW-DF2, 29 differences between them of over 0.2 eV (0.87 on average) were 58% off, and 86% had the right sign. So rev-vdW-DF2 missed our pass mark (0.2 eV and 25%, with differences under 50% off and 85% right in sign). RPBE met it. Trends between faces are barely tested. No measured case had a halogen, a precursor or a large ligand, or was on Mo or a silicide.", "That check is of clean faces. Among spectators only two values were checked, water's binding among O on Ru and CO's barrier to burning among O on Rh (with 0.44 of a layer, against the measured 0.5), and the mean absolute error was 0.18 eV (20% of the mean size) in rev-vdW-DF2, 0.33 (37%) in r²SCAN+rVV10, 0.18 (21%) in optB88-vdW and 0.27 (30%) in RPBE. These are too few for a pass.", "A lower arrangement may exist. A fragment that is no step's reactant has seldom had such a start.", "Of 161 random states and tops on covered faces, a search twice as long from another seed found one lower by over 0.1 eV for 29 (18%), by 1.12 eV at most, and only a higher one for 25. It found one for 1 of the 2 that had none.", "In 14 random cases with no spin in the narrower cells, VASP's r²SCAN+rVV10 gave the saddles' heights over their two ends within 0.008 eV of this program's on average (1.0% of their mean size), and 0.04 eV at worst."], "outcome": "The top is a saddle that was converged on DFT's forces, with a negative curvature along its mode. DFT relaxations from its two sides gave the structures before and after it. Those could stop at 0.05 eV/Å, so either may be a shelf and no true minimum.", "top_above_the_reactants_eV": {"covered": {"rev-vdW-DF2": 0.68, "r²SCAN+rVV10": 0.7, "optB88-vdW": 0.72, "RPBE": 0.65, "range": "0.07 eV, 10% of their mean size (0.04 eV without RPBE)"}, "clean": {"rev-vdW-DF2": 0.93, "r²SCAN+rVV10": 1.0, "optB88-vdW": 0.99, "RPBE": 1.12}}, "top_above_the_products_eV": {"clean": {"rev-vdW-DF2": 1.43, "r²SCAN+rVV10": 1.59, "optB88-vdW": 1.55, "RPBE": 1.47}}, "reaction_energy_eV": {"clean": {"rev-vdW-DF2": -0.51, "r²SCAN+rVV10": -0.59, "optB88-vdW": -0.56, "RPBE": -0.35}}, "rise_of_the_top_from_the_clean_face_eV": {"rev-vdW-DF2": -0.18, "r²SCAN+rVV10": -0.32, "optB88-vdW": -0.19, "RPBE": 0.06, "range": "0.38 eV, 203% of their mean size (0.14 eV without RPBE)", "signs": "differ, but only by RPBE's"}, "rates": {"about": "By transition-state theory, at kT/h over the highest in free energy of the top and the two sides, with no tunnelling, diffusion or count of equivalent paths. Where two fragments meet, a constant is per site, and is to be multiplied by both coverages. The adsorbate's atoms vibrate harmonically on a rigid slab, with imaginary modes and those under 50 cm⁻¹ raised to that, which understates the entropy of what is loosely bound. They leave out the layer's own vibrations and the entropy of its arrangements.", "°C": [200, 300, 400], "forward": {"rev-vdW-DF2_zero_point_change_to_the_top_eV": -0.18, "rev-vdW-DF2_prefactor_over_the_top_at_300_°C_per_s": "6.1e+12", "log10_rate_constant_per_s": {"rev-vdW-DF2": [7.4, 8.4, 9.1], "r²SCAN+rVV10": [7.2, 8.2, 8.9], "optB88-vdW": [6.9, 8.0, 8.7], "RPBE": [7.7, 8.6, 9.3], "range": [0.8, 0.6, 0.6], "range_without_RPBE": [0.5, 0.4, 0.4]}}}, "in_rev-vdW-DF2": {"apart": {"OH*": "O to 2 Si", "H*": "H to 1 Ni and 1 Si", "O*": "O to 3 Si"}, "along_the_path": {"before": {"eV_against_the_top_on_the_structures_mesh": -0.69, "parting_O1–H2_Å": 0.98, "bonded": "O to 2 Si"}, "top": {"eV_against_the_top_on_the_structures_mesh": 0.0, "parting_O1–H2_Å": 1.29, "bonded": "O to 2 Si; H to 1 Ni"}, "after": {"eV_against_the_top_on_the_structures_mesh": -0.75, "parting_O1–H2_Å": 2.44, "bonded": "O to 2 Si; H to 2 Ni and 1 Si"}}, "at_the_top": {"bonds_to_the_slab_Å": {"O1–Si(s)": [1.75, 1.77], "H2–Ni(s)": [1.69]}, "bader_charge_e": -1.24, "bader_charges_e": {"O1": -1.48, "H2": 0.24}, "work_function_eV": {"the_layer_alone": 5.85, "with_it": 5.86}, "wavenumbers_cm-1": "1018i 375 430 616 732 1160", "to_the_nearest_spectators_Å": ["H2–O(l) 2.54", "O1–O(l) 2.60", "O1–O(l) 2.60"], "structure_Å": "O1 0.00 0.00 -0.84; H2 -1.21 -0.03 -1.29; Si(s) 0.55 1.57 -1.38; Si(s) 0.13 -1.67 -1.42; Ni(s) -2.28 -0.92 -2.26; O(l) -2.69 1.31 0.28; O(l) 0.95 -2.32 -0.13; O(l) -0.50 2.54 -0.55"}}, "doubts": ["Some of these results are doubtful; see the notes after them."], "notes_on_the_results": {"doubts": ["OH*, with the layer, moves an atom of the slab by about 1.96 Å, so it doesn't simply lie on the face as that was cut.", "In rev-vdW-DF2 1 of 3 starts of OH* didn't stay as they were. The lowest of those moved an atom of the surface by 2.2 Å, 0.89 eV above the given state.", "H*, with the layer, moves an atom of the slab by about 1.79 Å, so it doesn't simply lie on the face as that was cut.", "In rev-vdW-DF2 2 of 4 starts of H* didn't stay as they were. The lowest of those moved an atom of the surface by 3.3 Å, 1.12 eV below the given state, which may be short-lived.", "O*, with the layer, moves an atom of the slab by about 1.91 Å, so it doesn't simply lie on the face as that was cut.", "The top, with the layer, moves an atom of the slab by about 2.04 Å, so it doesn't simply lie on the face as that was cut.", "The top is taken against the reactant's rearranged layer too."]}, "run_times": ["a search for a fragment's layers with the learned potential PET-MAD (111 atoms): 2,216 s on 16 vCPUs (AMD EPYC).", "anneals by molecular dynamics, and relaxations with a learned potential, and not DFT (105 atoms): 117 s on one shared H100.", "relaxations with a learned potential, and not DFT (105 atoms): 2 s on one shared H100.", "rev-vdW-DF2 relaxation of a slab in our DFT code, 3 runs (105 atoms): 101 to 157 s each on 16 vCPUs (AMD EPYC, Intel Xeon).", "rev-vdW-DF2 single point on a slab in our DFT code, with a search for lower electronic states, 5 runs (105 to 107 atoms): 56 to 413 s each on 16 vCPUs (AMD EPYC, Intel Xeon).", "a search for a fragment's poses with the learned potential PET-MAD (92 atoms): 193 s on 16 vCPUs (AMD EPYC).", "a search for a step's saddles with the learned potential PET-MAD, 2 runs (92 to 107 atoms): 1,220 to 2,864 s each on 16 vCPUs (AMD EPYC, Intel Xeon).", "a search for a fragment's poses among spectators with the learned potential PET-MAD (107 atoms): 1,434 s on 16 vCPUs (AMD EPYC).", "rev-vdW-DF2 search for a saddle and its ends in our DFT code, with the learned potential PET-MAD choosing the steps (107 atoms): 792 s on 16 vCPUs (AMD EPYC).", "r²SCAN+rVV10 single point on a slab in our DFT code, with a search for lower electronic states, 3 runs (105 to 107 atoms): 200 to 218 s each on 16 vCPUs (AMD EPYC, Intel Xeon).", "optB88-vdW single point on a slab in our DFT code, with a search for lower electronic states, 3 runs (105 to 107 atoms): 62 to 119 s each on 16 vCPUs (AMD EPYC, Intel Xeon).", "RPBE single point on a slab in our DFT code, with a search for lower electronic states, 3 runs (105 to 107 atoms): 46 to 61 s each on 16 vCPUs (AMD EPYC, Intel Xeon).", "rev-vdW-DF2 force constants of an adsorbate by finite differences in our DFT code (107 atoms): 243 s on 16 vCPUs (Intel Xeon)."]}